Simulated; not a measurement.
{"subject": "A step of wet etching: the Hf–O bond of Hf(OSiH₃)₂(OH)–OSiH₃, attacked in water by F⁻, with 3 further water molecules", "context": "The cluster is a free molecule that stands for one site of a silicate of Hf, with no lattice to hold it. A metal starts with at most four neighbours here, fewer than it has in many solids, and so may react far more easily than its film. Its levels include its uptake of water, which is taken to be fast, so they aren't like for like with a nonmetal's. It can take up only the case's own few waters, which it shares with any second metal, so it may still have too few. The etchant is met in ammonium fluoride and buffered HF. Clusters and etchants are crossed systematically, so this needn't be a workable etch, and one step's rate isn't a film's etch rate.", "cluster_smiles": "[OH][Hf:1]([O][SiH3])([O][SiH3])[O:2][SiH3]", "etchant_smiles": "[F-:3]", "numbered_atoms": "1 is the centre, 2 leaves it, and 3 or an atom like it attacks. Protons on N, O, S and halogens are free to move, so the names are of the starting forms.", "total_charge": -1, "method": {"search": "A learned potential (OrbMol-v2), with a correction for the solvent that we fitted to DFT, searched at random for the complexes, intermediates and saddles, with protons passing directly or by way of the other molecules. It kept only paths on which the named etchant breaks the named bond, though a water may bind the centre too, and which leave the cluster's other bonds whole. So an attack by another of the molecules, on another bond or on a capping group may be faster. It also left out structures with a further bridge to a metal, which can be much lower. Most of that search ran on a quicker network that we taught to copy the potential, which then refined the lowest. A second search tried more of the waters on each metal, and other ways of sharing them and their protons, at the minima and saddles of the likelier paths, and a third did so again at those that then seemed to decide the barrier. DFT converged those that seemed clearly lower, and ωB97M-V chose among them. B3LYP-D4 binds each of a metal's ligands about 10 kJ/mol more weakly than ωB97M-V. That, and its liking for H₃O⁺, were then allowed for in choosing those forms, the paths and the side wells. All structures are closed shells, so no path by way of radicals, or of the solid's own electrons and holes, was searched.", "structures_and_vibrations": "B3LYP-D4 in PySCF, in a C-PCM continuum of water with SMD's radii (but at least 2 Å for metals), then converged the lowest candidates, followed each saddle downhill to both its ends by relaxations in short steps, and gave the vibrations, by differences of its forces. Its basis is def2-SVP on H to F, and def2-TZVP on heavier atoms without the main groups' f functions, with diffuse functions on N, chalcogens and halogens. Every structure, vibration and energy here is from DFT or beyond. ", "energies": "Final energies are single points by PySCF, in the def2-TZVPD basis with density fitting, in SMD's continuum of water at 25 °C, with SMD18's radii for Br and I and at least 2 Å for each metal. Elements past Kr have def2's scalar-relativistic core potentials, and there is no other relativity, no spin–orbit coupling and no counterpoise correction. The second continuum is C-PCM, with 1.2 times the van der Waals radii (1.32 Å for H, and at least 2.4 Å for metals) and no surface tensions. The values in a vacuum are on the same structures. There most ions with two or more negative charges don't bind their last electrons, which only the basis holds in. CCSD(T) is a composite estimate of its basis limit in a vacuum, with ωB97M-V's solvation energy added: Hartree–Fock in quadruple zeta, MP2's correlation extrapolated from triple and quadruple zeta (both by PySCF), and Psi4's DLPNO-CCSD(T) less its local MP2 in triple zeta, with its normal cut-offs, but for a tight one on pairs and looser ones on triples. The bases are jun-cc-pV(n+d)Z for H, B to F and Al to Cl, cc-pwCVnZ for the d block, and aug-cc-pwCVnZ less its highest diffuse shell for the heavier p block, with core potentials from Cu on. The d block's outer cores and the heavier p block's d shells are correlated, and other cores are frozen. On 14 small reactions of ours, the local approximation was 0.014 eV (0.6% of their mean size) from canonical CCSD(T) on average, and at most 0.04 eV (3%), and bound every complex a little too weakly. ωB97M-V was repeated in def2-QZVPPD, as a check of the basis. Psi4 repeated ωB97M-V as a second code, with PCMSolver's IEF-PCM on the same spheres, in the median of five tilings. It began from PySCF's orbitals in a small basis, and took from PySCF SMD's surface tensions and any core potentials' integrals.", "charges_and_bond_orders": "Charges, Wiberg's bond orders (both in intrinsic atomic orbitals) and frontier levels are ωB97M-V's in SMD. Atoms are numbered by their lines in that point's own structure, and angles are in degrees.", "free_energies": "A free energy adds to each method's energy the zero-point and thermal terms of a rigid rotor and harmonic oscillator, with Grimme's free-rotor entropy for soft modes, at 1 mol/L. Each state is the lowest arrangement that was found for it, with no symmetry number or entropy of conformers, so values are for one bond. Changes of conformer and of hydrogen bonds, the moves of protons away from an intermediate's centre or within the reactants' and products' complexes, and a metal's uptake of water are all taken to be fast.", "barriers_and_rates": "The barrier is the largest rise in free energy along the path, from the separate reactants, their complex, or any intermediate that is reached before that rise's top. B3LYP-D4, with estimated thermal terms, judges which minima off the path are so reached. But where such a minimum seemed deep enough to raise the barrier, and its way in lay within about 30 kJ/mol of that top, ωB97M-V at 25 °C settles it for all methods. Every method's barrier is along the path that is lowest by ωB97M-V, which needn't be its own lowest. Rates are Eyring's, with no tunnelling or recrossing. The continuum is that of pure water at 25 °C at every temperature, which is a rough stand-in for a hot or concentrated bath, and its own entropy is counted in the energy. Bringing molecules together costs a gas's entropy here, so a barrier from the separate reactants probably grows too fast with temperature, by roughly 15 kJ/mol in 100 K, and these rates give no reliable activation energy."}, "known_errors": "These calculations missed their check against measurements, in every method. On 31 measured rates of molecules in water, ωB97M-V's barriers are 13 kJ/mol (17%) off on average, which is over a hundredfold in rate. It orders 49 of 53 clearly different pairs of molecules' rates rightly, but its differences are about as far off as the measured ones are large. Against 19 etch rates of Si, Ge and their compounds, each taken as one site's barrier, it's 27 kJ/mol (30%) off, and orders only 16 of 21 clear pairs rightly, so it doesn't predict selectivities. Its 22 activation energies are 30 kJ/mol (51%) too low on average. No molecule tested an oxidation, fluoride's attack on Si, or any bond of Si or Ge but Si–O, and nothing tested HfO₂, ZrO₂, a low-k film or any III–V compound but AlN. For metals, ωB97M-V's barriers are 15 kJ/mol (29%) too low on average for eight exchanges on dissolved Al and Ga. Against nine etch rates of metals' oxides they are 44 (54%) too low, and order only 8 of 14 clear pairs rightly. In our own tests, three new searches in place of the one, with an earlier and less thorough way of following them up, moved 102 barriers by 4 kJ/mol (6%) on average, 13 of them by over 10, and by at most 26. Converging and vibrating the structures again in a triple-zeta basis on every atom moved 21 smaller cases' barriers by 1.2 kJ/mol (1.4%) on average, and by at most 4. The forces leave out the grid's response. Adding it, on a finer grid, moved 34 structures' free energies by 0.3 kJ/mol on average (0.4% of a typical barrier), and by at most 3.", "separate_reactants": {"about": "The zero of every level is the cluster alone at 1 mol/L, and the etchant together with its waters at 1 mol/L, each in the continuum. Its metal has taken up no more water there, so the other levels include any that it then binds.", "cluster": {"centre": "Hf2", "centre's_charge": 1.88, "centre's_neighbours": [{"atoms": "Hf2–O7", "group": "O(Si), which leaves", "length_ang": 1.974, "bond_order": 0.85, "charge": -0.94, "hydrogen_bonds_accepted": 0}, {"atoms": "Hf2–O1", "group": "OH", "length_ang": 1.988, "bond_order": 0.88, "charge": -0.87, "hydrogen_bonds_accepted": 0, "angle_from_the_leaving_atom": 110}, {"atoms": "Hf2–O3", "group": "O(Si)", "length_ang": 1.974, "bond_order": 0.84, "charge": -0.94, "hydrogen_bonds_accepted": 0, "angle_from_the_leaving_atom": 108}, {"atoms": "Hf2–O5", "group": "O(Si)", "length_ang": 1.975, "bond_order": 0.85, "charge": -0.94, "hydrogen_bonds_accepted": 0, "angle_from_the_leaving_atom": 110}], "highest_filled_eV": -10.66, "lowest_empty_eV": 0.574}, "etchant_with_its_waters": {"molecules": "F⁻ + 3 H₂O", "highest_filled_eV": -11.043, "imaginary_modes_counted_as_real_per_cm": ["44i"]}}, "mechanism": "binding first: the metal takes a new group, beside its waters or in place of one, and the bond breaks afterwards", "lowest_path_found": [{"point": "the reactants' complex", "molecules": "HfSi₃H₁₄O₆ + F⁻ + H₂O", "free_energy_at_25_C_kJ_per_mol": {"ωB97M-V": -38.0, "PBE0-D3(BJ)": -26.6, "r²SCAN-D4": -40.7, "LC-ωPBE-D3(BJ)": -33.6, "ωB97M-V in C-PCM": -70.1}, "energy_without_thermal_terms_by_ωB97M-V_kJ_per_mol": -123.0, "centre": "Hf2", "centre's_charge": 1.68, "centre's_neighbours": [{"atoms": "Hf2–O7", "group": "O(Si), which leaves", "length_ang": 2.033, "bond_order": 0.73, "charge": -0.96, "hydrogen_bonds_accepted": 0}, {"atoms": "Hf2–O1", "group": "OH", "length_ang": 2.024, "bond_order": 0.81, "charge": -0.88, "hydrogen_bonds_accepted": 0, "angle_from_the_leaving_atom": 98}, {"atoms": "Hf2–O3", "group": "O(Si)", "length_ang": 2.044, "bond_order": 0.71, "charge": -0.97, "hydrogen_bonds_accepted": 0, "angle_from_the_leaving_atom": 95}, {"atoms": "Hf2–O5", "group": "O(Si)", "length_ang": 2.054, "bond_order": 0.68, "charge": -0.98, "hydrogen_bonds_accepted": 0, "angle_from_the_leaving_atom": 93}, {"atoms": "Hf2–O10", "group": "OH₂", "length_ang": 2.315, "bond_order": 0.31, "charge": -0.72, "hydrogen_bonds_accepted": 0, "angle_from_the_leaving_atom": 85}, {"atoms": "Hf2–O11", "group": "OH₂", "length_ang": 2.24, "bond_order": 0.39, "charge": -0.74, "hydrogen_bonds_accepted": 0, "angle_from_the_leaving_atom": 169}]}, {"point": "saddle 1", "what": "Between the two ends of its descents, Hf2–F9 forms.", "unstable_mode_per_cm": "112i", "that_mode_mostly_changes": ["Hf2–F9"], "free_energy_at_25_C_kJ_per_mol": {"ωB97M-V": -4.0, "PBE0-D3(BJ)": 16.7, "r²SCAN-D4": -6.2, "LC-ωPBE-D3(BJ)": 8.1, "ωB97M-V in C-PCM": -34.1}, "energy_without_thermal_terms_by_ωB97M-V_kJ_per_mol": -101.5, "centre": "Hf2", "centre's_charge": 1.67, "centre's_neighbours": [{"atoms": "Hf2–O7", "group": "O(Si), which leaves", "length_ang": 2.04, "bond_order": 0.73, "charge": -0.96, "hydrogen_bonds_accepted": 0}, {"atoms": "Hf2–O1", "group": "OH", "length_ang": 2.028, "bond_order": 0.79, "charge": -0.9, "hydrogen_bonds_accepted": 0, "angle_from_the_leaving_atom": 98}, {"atoms": "Hf2–O3", "group": "O(Si)", "length_ang": 2.03, "bond_order": 0.74, "charge": -0.94, "hydrogen_bonds_accepted": 0, "angle_from_the_leaving_atom": 87}, {"atoms": "Hf2–O5", "group": "O(Si)", "length_ang": 2.041, "bond_order": 0.69, "charge": -0.98, "hydrogen_bonds_accepted": 0, "angle_from_the_leaving_atom": 100}, {"atoms": "Hf2–F9", "group": "F", "length_ang": 2.728, "bond_order": 0.14, "charge": -0.68, "hydrogen_bonds_accepted": 3, "angle_from_the_leaving_atom": 136}, {"atoms": "Hf2–O10", "group": "OH₂", "length_ang": 2.375, "bond_order": 0.27, "charge": -0.73, "hydrogen_bonds_accepted": 0, "angle_from_the_leaving_atom": 78}, {"atoms": "Hf2–O11", "group": "OH₂", "length_ang": 2.38, "bond_order": 0.27, "charge": -0.72, "hydrogen_bonds_accepted": 0, "angle_from_the_leaving_atom": 166}]}, {"point": "intermediate 1", "what": "an intermediate with the bond whole, and a new group other than water on the metal", "molecules": "HfSi₃H₁₂O₅F⁻ + 2 H₂O", "free_energy_at_25_C_kJ_per_mol": {"ωB97M-V": -72.9, "PBE0-D3(BJ)": -58.2, "r²SCAN-D4": -73.1, "LC-ωPBE-D3(BJ)": -66.9, "ωB97M-V in C-PCM": -108.2}, "energy_without_thermal_terms_by_ωB97M-V_kJ_per_mol": -161.4, "centre": "Hf2", "centre's_charge": 1.69, "centre's_neighbours": [{"atoms": "Hf2–O7", "group": "O(Si), which leaves", "length_ang": 2.046, "bond_order": 0.68, "charge": -0.98, "hydrogen_bonds_accepted": 0}, {"atoms": "Hf2–O1", "group": "OH₂", "length_ang": 2.305, "bond_order": 0.32, "charge": -0.72, "hydrogen_bonds_accepted": 0, "angle_from_the_leaving_atom": 87}, {"atoms": "Hf2–O3", "group": "O(Si)", "length_ang": 2.031, "bond_order": 0.74, "charge": -0.96, "hydrogen_bonds_accepted": 0, "angle_from_the_leaving_atom": 94}, {"atoms": "Hf2–O5", "group": "O(Si)", "length_ang": 2.078, "bond_order": 0.63, "charge": -1.0, "hydrogen_bonds_accepted": 0, "angle_from_the_leaving_atom": 91}, {"atoms": "Hf2–F9", "group": "F", "length_ang": 2.036, "bond_order": 0.6, "charge": -0.62, "hydrogen_bonds_accepted": 0, "angle_from_the_leaving_atom": 172}, {"atoms": "Hf2–O10", "group": "OH", "length_ang": 2.095, "bond_order": 0.64, "charge": -0.87, "hydrogen_bonds_accepted": 1, "angle_from_the_leaving_atom": 89}]}, {"point": "saddle 2", "what": "Between the two ends of its descents, H27 moves from O11 to O12 and H28 moves from O12 to O7.", "unstable_mode_per_cm": "1096i", "that_mode_mostly_changes": ["O12–H28", "O7–H28", "O11–H27", "O12–H27"], "free_energy_at_25_C_kJ_per_mol": {"ωB97M-V": -32.3, "PBE0-D3(BJ)": -22.4, "r²SCAN-D4": -44.6, "LC-ωPBE-D3(BJ)": -29.1, "ωB97M-V in C-PCM": -62.8}, "energy_without_thermal_terms_by_ωB97M-V_kJ_per_mol": -104.6, "centre": "Hf2", "centre's_charge": 1.7, "centre's_neighbours": [{"atoms": "Hf2–O7", "group": "OH(Si), which leaves", "length_ang": 2.243, "bond_order": 0.38, "charge": -0.92, "hydrogen_bonds_accepted": 0}, {"atoms": "Hf2–O1", "group": "OH", "length_ang": 2.042, "bond_order": 0.76, "charge": -0.89, "hydrogen_bonds_accepted": 0, "angle_from_the_leaving_atom": 87}, {"atoms": "Hf2–O3", "group": "O(Si)", "length_ang": 2.026, "bond_order": 0.76, "charge": -0.95, "hydrogen_bonds_accepted": 0, "angle_from_the_leaving_atom": 173}, {"atoms": "Hf2–O5", "group": "O(Si)", "length_ang": 2.04, "bond_order": 0.71, "charge": -0.97, "hydrogen_bonds_accepted": 0, "angle_from_the_leaving_atom": 87}, {"atoms": "Hf2–F9", "group": "F", "length_ang": 2.066, "bond_order": 0.53, "charge": -0.6, "hydrogen_bonds_accepted": 1, "angle_from_the_leaving_atom": 85}, {"atoms": "Hf2–O11", "group": "OH", "length_ang": 2.194, "bond_order": 0.46, "charge": -0.84, "hydrogen_bonds_accepted": 1, "angle_from_the_leaving_atom": 81}], "other_changing_bonds": [{"atoms": "O7–H28", "length_ang": 1.193, "bond_order": 0.42}, {"atoms": "O11–H27", "length_ang": 1.296, "bond_order": 0.35}, {"atoms": "O12–H27", "length_ang": 1.14, "bond_order": 0.49}, {"atoms": "O12–H28", "length_ang": 1.223, "bond_order": 0.41}]}, {"point": "intermediate 2", "what": "an intermediate with the bond whole, and a new group other than water on the metal", "molecules": "HfSi₃H₁₂O₅F⁻ + 2 H₂O", "free_energy_at_25_C_kJ_per_mol": {"ωB97M-V": -42.3, "PBE0-D3(BJ)": -26.5, "r²SCAN-D4": -41.6, "LC-ωPBE-D3(BJ)": -36.9, "ωB97M-V in C-PCM": -75.8}, "energy_without_thermal_terms_by_ωB97M-V_kJ_per_mol": -132.3, "centre": "Hf2", "centre's_charge": 1.69, "centre's_neighbours": [{"atoms": "Hf2–O7", "group": "OH(Si), which leaves", "length_ang": 2.327, "bond_order": 0.29, "charge": -0.85, "hydrogen_bonds_accepted": 0}, {"atoms": "Hf2–O1", "group": "OH", "length_ang": 2.032, "bond_order": 0.8, "charge": -0.89, "hydrogen_bonds_accepted": 0, "angle_from_the_leaving_atom": 175}, {"atoms": "Hf2–O3", "group": "O(Si)", "length_ang": 2.073, "bond_order": 0.64, "charge": -0.98, "hydrogen_bonds_accepted": 0, "angle_from_the_leaving_atom": 80}, {"atoms": "Hf2–O5", "group": "O(Si)", "length_ang": 2.054, "bond_order": 0.67, "charge": -0.99, "hydrogen_bonds_accepted": 0, "angle_from_the_leaving_atom": 84}, {"atoms": "Hf2–F9", "group": "F", "length_ang": 2.039, "bond_order": 0.58, "charge": -0.63, "hydrogen_bonds_accepted": 0, "angle_from_the_leaving_atom": 83}, {"atoms": "Hf2–O10", "group": "OH", "length_ang": 2.094, "bond_order": 0.65, "charge": -0.87, "hydrogen_bonds_accepted": 1, "angle_from_the_leaving_atom": 89}]}, {"point": "saddle 3", "what": "Between the two ends of its descents, Hf2–O7 breaks.", "unstable_mode_per_cm": "59i", "that_mode_mostly_changes": ["Hf2–O7"], "free_energy_at_25_C_kJ_per_mol": {"ωB97M-V": -9.4, "PBE0-D3(BJ)": 0.1, "r²SCAN-D4": -13.0, "LC-ωPBE-D3(BJ)": -4.6, "ωB97M-V in C-PCM": -31.6}, "energy_without_thermal_terms_by_ωB97M-V_kJ_per_mol": -100.4, "centre": "Hf2", "centre's_charge": 1.76, "centre's_neighbours": [{"atoms": "Hf2–O7", "group": "OH(Si), which leaves", "length_ang": 3.273, "bond_order": 0.05, "charge": -0.89, "hydrogen_bonds_accepted": 1}, {"atoms": "Hf2–O1", "group": "OH", "length_ang": 2.0, "bond_order": 0.87, "charge": -0.86, "hydrogen_bonds_accepted": 0, "angle_from_the_leaving_atom": 175}, {"atoms": "Hf2–O3", "group": "O(Si)", "length_ang": 2.024, "bond_order": 0.74, "charge": -0.96, "hydrogen_bonds_accepted": 0, "angle_from_the_leaving_atom": 76}, {"atoms": "Hf2–O5", "group": "O(Si)", "length_ang": 2.034, "bond_order": 0.7, "charge": -0.98, "hydrogen_bonds_accepted": 0, "angle_from_the_leaving_atom": 71}, {"atoms": "Hf2–F9", "group": "F", "length_ang": 2.058, "bond_order": 0.55, "charge": -0.61, "hydrogen_bonds_accepted": 1, "angle_from_the_leaving_atom": 92}, {"atoms": "Hf2–O11", "group": "OH", "length_ang": 2.085, "bond_order": 0.64, "charge": -0.88, "hydrogen_bonds_accepted": 1, "angle_from_the_leaving_atom": 74}]}, {"point": "the products' complex", "molecules": "HfSi₂H₁₀O₅F⁻ + SiH₄O + H₂O", "free_energy_at_25_C_kJ_per_mol": {"ωB97M-V": -50.7, "PBE0-D3(BJ)": -36.6, "r²SCAN-D4": -52.3, "LC-ωPBE-D3(BJ)": -45.4, "ωB97M-V in C-PCM": -84.0}, "energy_without_thermal_terms_by_ωB97M-V_kJ_per_mol": -132.7, "centre": "Hf2", "centre's_charge": 1.7, "centre's_neighbours": [{"atoms": "Hf2–O7", "group": "OH(Si), which leaves", "length_ang": 4.069, "bond_order": 0, "charge": -0.93, "hydrogen_bonds_accepted": 1}, {"atoms": "Hf2–O1", "group": "OH", "length_ang": 2.033, "bond_order": 0.79, "charge": -0.9, "hydrogen_bonds_accepted": 0}, {"atoms": "Hf2–O3", "group": "O(Si)", "length_ang": 2.067, "bond_order": 0.66, "charge": -0.99, "hydrogen_bonds_accepted": 0}, {"atoms": "Hf2–O5", "group": "O(Si)", "length_ang": 2.047, "bond_order": 0.69, "charge": -0.98, "hydrogen_bonds_accepted": 0}, {"atoms": "Hf2–F9", "group": "F", "length_ang": 2.036, "bond_order": 0.6, "charge": -0.62, "hydrogen_bonds_accepted": 0}, {"atoms": "Hf2–O10", "group": "OH₂", "length_ang": 2.329, "bond_order": 0.3, "charge": -0.72, "hydrogen_bonds_accepted": 0}, {"atoms": "Hf2–O11", "group": "OH", "length_ang": 2.115, "bond_order": 0.58, "charge": -0.86, "hydrogen_bonds_accepted": 1}], "imaginary_modes_counted_as_real_per_cm": ["1i"]}], "barrier": {"at_25_C_kJ_per_mol": {"ωB97M-V": 63.5, "PBE0-D3(BJ)": 58.4, "r²SCAN-D4": 60.1, "LC-ωPBE-D3(BJ)": 62.4, "ωB97M-V in C-PCM": 76.6}, "range_over_the_methods_kJ_per_mol": 18.2, "that_range_as_percent_of_ωB97M-V's_barrier": 29, "by_ωB97M-V_it_runs": "from intermediate 1 to saddle 3", "its_parts_by_ωB97M-V_kJ_per_mol": {"energy_in_a_vacuum": 59.5, "the_continuum": 1.4, "zero_point_energy": -1.2, "thermal_enthalpy": -2.6, "minus_T_times_entropy": 6.2}, "the_same_rise_by_the_structures'_B3LYP-D4_kJ_per_mol": 53.6, "the_same_rise_in_repeats_kJ_per_mol": {"ωB97M-V/def2-QZVPPD": 63.5, "ωB97M-V by Psi4": 64.5}}, "rates": [{"celsius": 25, "barrier_by_ωB97M-V_kJ_per_mol": 63.5, "log10_of_the_rate_per_second_with_1_mol_per_L_of_etchant": {"ωB97M-V": 1.7, "PBE0-D3(BJ)": 2.6, "r²SCAN-D4": 2.3, "LC-ωPBE-D3(BJ)": 1.9, "ωB97M-V in C-PCM": -0.6}}, {"celsius": 80, "barrier_by_ωB97M-V_kJ_per_mol": 64.3, "log10_of_the_rate_per_second_with_1_mol_per_L_of_etchant": {"ωB97M-V": 3.4, "PBE0-D3(BJ)": 4.1, "r²SCAN-D4": 3.9, "LC-ωPBE-D3(BJ)": 3.5, "ωB97M-V in C-PCM": 1.4}}], "net_reaction": {"about": "That bond's reaction with the neutral reagent, between separate molecules in the continuum with no explicit water, each at 1 mol/L but for water, which is pure. Against eight measured equilibria, ωB97M-V's net reactions are 28 kJ/mol (109%) too favourable for the four in which HF replaces a borate's OH, and 6 (47%) off on average for the rest. Against the NBS tables (Wagman et al., J. Phys. Chem. Ref. Data 11, Suppl. 2, 1982), ωB97M-V in SMD hydrates a lone HF 14 kJ/mol (43%) too weakly, and a water 4 kJ/mol (16%) too strongly, which by itself makes the side with HF too high.", "smiles": "F + [OH][Hf]([O][SiH3])([O][SiH3])[O][SiH3] >> O[SiH3] + [OH][Hf]([F])([O][SiH3])[O][SiH3]", "free_energy_at_25_C_kJ_per_mol": {"ωB97M-V": -35.5, "PBE0-D3(BJ)": -33.9, "r²SCAN-D4": -37.7, "LC-ωPBE-D3(BJ)": -36.6, "CCSD(T)": -31.3, "ωB97M-V in C-PCM": -28.4}, "energy_without_thermal_terms_by_ωB97M-V_kJ_per_mol": -32.3}, "other_saddles_or_held_points": {"about": "These are the structures' own B3LYP-D4 energies, with no thermal terms, above the reactants' complex. None is on the paths above.", "list": [{"between": ["intermediate 1", "an intermediate with the bond whole, and a new group other than water on the metal"], "is_a_saddle": true, "energy_kJ_per_mol": 8.2, "changing_bonds_ang": ["O–H 1.25", "O–H 1.59", "O–H 1.18", "O–H 1.02"]}, {"between": ["the products' complex", "intermediate 1"], "is_a_saddle": true, "energy_kJ_per_mol": 38.4, "changing_bonds_ang": ["Hf–O 2.78"]}, {"between": ["the reactants' complex", "an intermediate with the bond whole, and a new group other than water on the metal"], "is_a_saddle": true, "energy_kJ_per_mol": 52.6, "changing_bonds_ang": ["Hf–F 2.82", "F–H 1.06", "O–H 1.33"]}, {"between": ["the reactants' complex", "intermediate 2"], "is_a_saddle": true, "energy_kJ_per_mol": 52.7, "changing_bonds_ang": ["Hf–F 2.80", "F–H 1.06", "O–H 1.32"]}]}, "starts_in_the_search": 9303, "series": ["M(OSiH₃)₂(OH)–OSiH₃, in which what changes is the element M", "Hf(OSiH₃)₂(OH)–OSiH₃ with each etchant"], "structures_ang": {"the separate cluster": ["O -0.761 1.663 2.297", "Hf -0.281 0.534 0.733", "O -0.406 1.582 -0.936", "Si -0.397 2.247 -2.426", "O -1.557 -0.973 0.693", "Si -2.370 -2.359 0.408", "O 1.567 -0.136 0.908", "Si 3.041 -0.835 0.879", "H -0.296 2.467 2.571", "H 0.920 2.038 -3.082", "H -1.450 1.631 -3.275", "H -0.655 3.708 -2.338", "H -1.476 -3.373 -0.212", "H -2.900 -2.913 1.681", "H -3.511 -2.110 -0.511", "H 3.834 -0.413 2.063", "H 3.779 -0.439 -0.350", "H 2.916 -2.316 0.897"], "the reactants' complex": ["O -0.109 -0.311 3.043", "Hf -0.183 -0.111 1.029", "O 1.696 -0.841 0.694", "Si 3.216 -0.727 0.148", "O -2.184 0.333 0.892", "Si -3.364 1.408 0.622", "O 0.367 1.844 0.928", "Si 0.552 3.132 -0.041", "F 0.273 -3.763 -0.793", "O -0.258 -0.009 -1.282", "O -0.839 -2.231 0.725", "O 0.750 -2.045 -2.611", "H 0.132 -0.767 -1.819", "H 4.140 -1.568 0.959", "H 3.716 0.676 0.205", "H 3.331 -1.180 -1.268", "H -4.671 0.907 1.134", "H -3.531 1.684 -0.834", "H -3.093 2.712 1.292", "H 1.667 2.940 -1.009", "H 0.858 4.348 0.762", "H -0.683 3.410 -0.827", "H 0.612 -2.771 -1.926", "H -0.844 -0.063 3.619", "H 1.711 -1.928 -2.671", "H -0.359 -2.907 0.076", "H -1.793 -2.379 0.643", "H -1.110 0.209 -1.689"], "saddle 1": ["O 1.683 -1.599 0.199", "Hf 0.327 -0.129 -0.135", "O -0.720 -0.957 -1.664", "Si -2.011 -1.014 -2.640", "O -1.035 1.294 0.400", "Si -1.868 2.100 1.532", "O 1.361 0.902 -1.559", "Si 1.424 0.995 -3.179", "F 0.314 -0.259 2.590", "O 1.736 1.247 1.192", "O -1.137 -1.586 1.049", "O 2.029 -2.185 3.039", "H 1.950 -1.933 1.074", "H -1.618 -1.388 -4.026", "H -2.713 0.299 -2.706", "H -2.999 -2.025 -2.166", "H -0.973 2.839 2.467", "H -2.770 3.102 0.896", "H -2.720 1.190 2.348", "H 1.858 -0.289 -3.797", "H 2.397 2.043 -3.594", "H 0.104 1.351 -3.772", "H 1.389 -1.429 2.972", "H 2.678 1.027 1.117", "H 2.831 -1.803 3.425", "H -2.081 -1.385 0.958", "H -0.857 -1.253 1.938", "H 1.422 0.844 2.041"], "intermediate 1": ["O -0.672 -2.054 -0.764", "Hf -1.273 0.066 -0.089", "O -1.848 1.881 0.617", "Si -1.809 2.931 1.854", "O -1.232 -0.823 1.789", "Si -0.229 -0.975 3.050", "O 0.727 0.489 0.014", "Si 2.322 0.250 0.100", "F -3.180 -0.605 -0.333", "O -1.224 0.539 -2.129", "O 0.968 0.225 -3.564", "O 1.229 -2.283 -2.597", "H -0.473 -2.665 -0.037", "H -2.561 4.170 1.515", "H -2.420 2.352 3.083", "H -0.412 3.327 2.191", "H 1.032 -1.681 2.679", "H 0.164 0.349 3.615", "H -0.864 -1.754 4.151", "H 2.886 0.799 1.366", "H 2.679 -1.196 0.046", "H 3.030 0.921 -1.029", "H 0.063 -2.165 -1.439", "H 1.241 -1.366 -2.985", "H 1.632 0.841 -3.220", "H -2.010 0.417 -2.678", "H 0.136 0.405 -3.028", "H 2.096 -2.395 -2.178"], "saddle 2": ["O 0.037 -2.486 -0.692", "Hf 0.522 -0.725 0.223", "O 1.629 -1.447 1.759", "Si 2.013 -1.610 3.326", "O -1.220 -0.662 1.283", "Si -2.758 -0.194 1.473", "O -0.596 0.309 -1.423", "Si -1.660 -0.307 -2.521", "F 2.169 -0.558 -1.014", "O 2.427 1.671 -2.558", "O 0.962 1.351 0.779", "O 0.040 2.592 -1.073", "H 0.440 -2.815 -1.505", "H 2.776 -2.868 3.557", "H 2.857 -0.477 3.798", "H 0.796 -1.654 4.185", "H -3.704 -1.313 1.206", "H -3.115 0.923 0.552", "H -3.005 0.278 2.865", "H -0.974 -1.200 -3.487", "H -2.737 -1.071 -1.844", "H -2.271 0.824 -3.266", "H -0.690 3.179 -0.823", "H 1.893 1.557 0.944", "H 1.684 2.212 -2.239", "H 2.361 0.852 -2.020", "H 0.512 2.158 -0.130", "H -0.388 1.482 -1.357"], "intermediate 2": ["O -0.019 -0.543 -3.393", "Hf 0.516 -0.095 -1.485", "O -0.345 1.792 -1.479", "Si -1.712 2.656 -1.432", "O -1.116 -0.932 -0.562", "Si -2.111 -1.067 0.706", "O 1.083 0.604 0.661", "Si 0.919 2.145 1.289", "F 2.302 0.763 -1.967", "O 1.546 -1.884 -1.138", "O 1.310 -1.250 2.449", "O 1.013 -3.436 0.920", "H -0.531 0.072 -3.936", "H -2.352 2.736 -2.777", "H -1.453 4.054 -0.983", "H -2.716 2.069 -0.499", "H -1.975 -2.402 1.359", "H -3.536 -0.925 0.292", "H -1.845 -0.037 1.748", "H -0.502 2.533 1.420", "H 1.638 3.101 0.422", "H 1.536 2.123 2.638", "H 1.187 -2.899 0.087", "H 2.483 -1.959 -1.365", "H 2.198 -1.281 2.837", "H 1.206 -0.140 1.347", "H 1.202 -2.114 1.963", "H 0.077 -3.684 0.877"], "saddle 3": ["O 0.371 0.352 3.681", "Hf -0.094 -0.022 1.772", "O 1.772 -0.218 1.013", "Si 3.057 -0.375 0.041", "O -0.392 1.773 0.861", "Si -1.327 2.953 0.264", "O -0.582 -0.519 -1.426", "Si 0.145 0.422 -2.575", "F -2.113 -0.048 2.171", "O -3.160 -0.290 -0.385", "O -0.331 -2.081 1.544", "O 0.191 -2.980 -0.866", "H 1.290 0.435 3.974", "H 3.632 0.951 -0.319", "H 2.702 -1.071 -1.227", "H 4.131 -1.168 0.702", "H -1.602 2.756 -1.185", "H -0.657 4.276 0.415", "H -2.640 3.032 0.963", "H -0.910 1.169 -3.300", "H 0.892 -0.435 -3.531", "H 1.085 1.391 -1.962", "H -0.252 -1.456 -1.296", "H -2.277 -0.365 -0.809", "H -1.190 -2.449 1.795", "H -2.942 -0.193 0.563", "H 0.058 -2.735 0.100", "H 1.145 -3.105 -0.976"], "the products' complex": ["O 2.469 -0.501 -2.205", "Hf 1.756 0.026 -0.376", "O 2.418 -1.625 0.677", "Si 2.083 -3.059 1.346", "O -0.079 -0.813 -0.719", "Si -1.420 -1.569 -0.219", "O -1.565 2.361 -0.656", "Si -2.610 2.042 -1.887", "F 3.447 1.028 0.156", "O 0.986 0.628 1.738", "O 0.909 1.892 -0.899", "O -1.486 1.597 1.926", "H 3.387 -0.349 -2.468", "H 3.326 -3.852 1.565", "H 1.177 -3.879 0.491", "H 1.416 -2.905 2.672", "H -2.609 -0.674 -0.252", "H -1.282 -2.065 1.181", "H -1.728 -2.744 -1.082", "H -3.946 1.781 -1.299", "H -2.719 3.205 -2.809", "H -2.177 0.865 -2.682", "H -2.151 0.920 2.124", "H 0.049 0.967 1.840", "H -1.651 1.864 0.985", "H 1.433 2.698 -0.795", "H -0.551 2.193 -0.789", "H 1.116 -0.033 2.435"]}, "run_times": ["search by a learned potential (OrbMol-v2) plus a model of solvation (28 atoms): 685 s on 32 vCPUs (AMD EPYC).", "convergence of saddles, with the descents to their ends, by B3LYP-D4 in C-PCM water, in PySCF, 8 runs (28 atoms): 646 to 1,360 s each on 16 vCPUs (AMD EPYC, Intel Xeon).", "relaxation of the lowest candidates by B3LYP-D4 in C-PCM water, in PySCF, 5 runs (28 atoms): 367 to 709 s each on 16 vCPUs (AMD EPYC, Intel Xeon).", "search by a learned potential (OrbMol-v2) plus a model of solvation, 6 runs (10 to 28 atoms): 97 to 1,996 s each on 16 vCPUs (AMD EPYC, Intel Xeon).", "vibrations by B3LYP-D4 in C-PCM water, in PySCF, 9 runs (28 atoms): 602 to 1,000 s each on 32 vCPUs (AMD EPYC, Intel Xeon).", "def2-TZVPD single points in PySCF, in four functionals in SMD water, and in ωB97M-V also in C-PCM and a vacuum, 12 runs (28 atoms): 559 to 953 s each on 8 vCPUs (AMD EPYC, Intel Xeon).", "relaxation of the lowest candidates by B3LYP-D4 in C-PCM water, in PySCF, 2 runs (14 to 18 atoms): 235 to 309 s each on 8 vCPUs (AMD EPYC).", "vibrations by B3LYP-D4 in C-PCM water, in PySCF, 2 runs (14 to 18 atoms): 201 to 305 s each on 16 vCPUs (AMD EPYC).", "relaxation of the lowest candidates by B3LYP-D4 in C-PCM water, in PySCF, 3 runs (2 to 10 atoms): 12 to 149 s each on 4 vCPUs (AMD EPYC, Intel Xeon).", "vibrations by B3LYP-D4 in C-PCM water, in PySCF, 3 runs (2 to 10 atoms): 7 to 75 s each on 4 vCPUs (AMD EPYC, Intel Xeon).", "search by a learned potential (OrbMol-v2) plus a model of solvation, 2 runs (2 to 6 atoms): 11 to 18 s each on 4 vCPUs (AMD EPYC).", "ωB97M-V/def2-QZVPPD single point in SMD water, in PySCF, 7 runs (28 atoms): 364 to 549 s each on 16 vCPUs (AMD EPYC, Intel Xeon).", "def2-TZVPD single points in PySCF, in four functionals in SMD water, and in ωB97M-V also in C-PCM and a vacuum, 5 runs (2 to 18 atoms): 11 to 755 s each on 4 vCPUs (AMD EPYC, Intel Xeon).", "ωB97M-V/def2-QZVPPD single point in SMD water, in PySCF (18 atoms): 266 s on 8 vCPUs (AMD EPYC).", "ωB97M-V/def2-QZVPPD single point in SMD water, in PySCF (10 atoms): 50 s on 4 vCPUs (AMD EPYC)."]}